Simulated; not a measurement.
{"formula": "La2Cu2Si", "space_group": "Cmmm", "property": "optical response and colour of a metal", "method": {"name": "r²SCAN", "program": "dft", "known_error": "In our tests on 21 metals, its reflectance near 633 nm missed the measured one by 4 percentage points in the median, but by 19 to 28 in copper, TiN and AuAl₂, and in an earlier test by 38 in VN."}, "notes": ["The spectrum is that of independent particles, without local fields or spin–orbit coupling. The free electrons' damping isn't calculated, but taken as 0.1 eV. The transitions between bands are smeared by 0.1 eV, and their lifetimes, which would smooth peaks and dips, are left out.", "A reflectance is a flat surface's at normal incidence, and the colour is that of its mirror reflection in daylight. They and ε are means over polarisations. The film is free-standing and has that mean ε, and the sunlight is AM1.5G. The sphere is far smaller than the wavelength, and a value for a range is a mean over photon energy. The dip is the lowest clear local minimum from 390 to 750 nm, and its place is only rough.", "r²SCAN puts the filled d bands of Cu too high, so any transitions from them begin too low, in a true metal by some tenths of an eV. r²SCAN misplaces the f levels of La, so the transitions from or to them are unreliable.", "The lowest plasmon is taken as the first energy at which ε₁ rises through zero with an ε₂ under 2, or under 5 if that zero is sharp. The strongest peak of energy loss can lie far higher. Over 8 eV ε₁ often grazes zero, so the plasmon can be many eV wide, and another zero could have counted. Its energy hasn't been tested against measurement."], "structure": {"cell": {"a": 4.14, "b": 13.324, "c": 3.997}, "sites": [["La", "4i", 0, 0.1158, 0], ["Cu", "4j", 0, 0.3026, 0.5], ["Si", "2c", 0.5, 0, 0.5]], "relaxed_in": "r²SCAN", "starting_structure": "a guess, made by putting other elements into a known structure and scaling its cell"}, "values": {"unscreened_plasma_energy_of_free_electrons_eV": 3.36, "least_unscreened_plasma_energy_over_polarisations_eV": 3.1, "polarisation_of_plasmon_and_onset": "along a", "lowest_plasmon_eV": 12.79, "interband_onset_eV": null, "reflectance_percent": {"450 nm": 56, "550 nm": 55, "633 nm": 50, "650 nm": 50}, "permittivity_at_633_nm": {"ε1": 1.5, "ε2": 17}, "dip_in_reflectance": {"wavelength_nm": 620, "reflectance_percent": 50}, "interband_ε2": {"0.5 eV": 57, "0.75 eV": 43, "1 eV": 36, "1.25 eV": 33, "1.5 eV": 23, "2 eV": 17, "3 eV": 11, "5 eV": 7.3}, "colour_CIELAB": {"L*": 78, "a*": -3, "b*": -1, "C*": 4}, "sunlight_absorbed_by_an_opaque_piece_percent": 42, "daylight_through_a_10_nm_film_percent": 23, "width_of_hyperbolic_range_eV": 0.0, "absorption_of_a_small_sphere_in_water_um2_per_um3": {"400 to 700 nm": 17, "700 to 1350 nm": 5.6}, "mean_interband_ε2_from_800_to_2500_nm": 38}, "ground_state": {"method": "r²SCAN", "program": "dft", "energy_above_hull_meV_per_atom": 103, "magnetic_order": "none"}, "notes_on_the_results": {"notes": ["The free electrons' plasma energy is 3.36 eV (3.6 along a, 3.1 along b and 3.3 along c). The plasmon is given for light polarised along a, where the crystal conducts best. That polarisation's ε₁ first rises through zero at 1.99 eV, but with an ε₂ of 17 that is too damped to count as a plasmon. The lowest zero that is sharp, or has little loss, is the plasmon at 12.79 eV.", "For light polarised along a, the ε₂ of the transitions between bands is already over 1 at 0.3 eV, the lowest energy that is looked at, so no onset is given. A clear window, in which it stays under 1 just above the plasmon, is looked for only where the plasmon lies under 5 eV.", "At 633 nm, by axis, ε is −0.75 + 17i along a, 4.3 + 17i along b and 1.0 + 17i along c. Depending on the polarisation, it reflects 51% along a, 48% along b and 50% along c, a contrast of 3 points.", "The absorption of a small sphere of it in water has no strong, clear peak between 0.5 and 5 eV, but rises to 70 μm² per μm³ by 5 eV. The sphere's plasmon needs ε₁ near −3.5 and a small ε₂.", "From 0.56 eV to 1.24 eV, ε₁ is negative for one polarisation and positive for another, and that is the widest of several such stretches. But to count as hyperbolic it has to be larger in size than ε₂ in both, and no such range is 0.05 eV wide. Within that stretch it comes nearest at 0.77 eV, where ε is −23 + 54i along a, 8.0 + 48i along b and −1.3 + 32i along c.", "The remaining notes are on the crystal's structure and ground state.", "Another structure of this formula, one from Alexandria in space group C2/m, lies 42 meV per atom below the crystal."]}, "run_times": {"this_property": ["r²SCAN single point with independent-particle optics (5 atoms, 576 k-points, 288-point k-mesh for the optics, 89 bands, k·p interpolation between the k-points): 66 s on 4 vCPUs (AMD EPYC)."]}}